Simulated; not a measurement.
{"property": "local vibrational modes of a defect", "host": "bulk 2H-MoS₂", "formula": "MoS2", "defect": "N on a site of S paired with Re on a site of Mo", "symbol": "N_S–Re_Mo", "charge": "0", "space_group_of_the_host": "P6_3/mmc", "series": ["Local modes of N on a site of S paired with another defect, in bulk 2H-MoS₂", "Local modes of N_S–Re_Mo in bulk 2H-MoS₂, by charge", "Local modes of N_S–Re_Mo(0) across hosts"], "method": "Every value is calculated by DFT, and not measured, in the plane-wave PAW program VASP 6.6.1, and is in the meta-GGA r²SCAN unless it's under another method's name. The cell has 72 sites, on the measured lattice (Physical Review B 65, 0921051, 2002), with one mean-value k-point, a cutoff of 500 eV and the PAW files Mo_sv_GW, N_GW_new, Re_pv and S_GW. Each run began with a rough one in PBEsol. The form and spin that it starts from were the lowest at this charge in HSE06, in a search of many sites, shapes and spins in our DFT code, on an earlier build, in which this charge is stable for some Fermi levels. That leaves out states whose carrier spreads into the host's bands. Such a search misses a lower form in about 4% of cases. r²SCAN relaxed that start, and moved the light atom (N#1) by ±0.02 Å along three axes. The other force constants began as the perfect supercell's in r²SCAN, with guessed springs for new bonds. Those that a local mode needs were then calculated, by further moves along it, until at least 95% of it lay along calculated moves. That analysis is by our own code. To compare methods, the screened hybrid HSE06 and the GGAs PBEsol and RPBE were each set to relax the defect in that cell, and to move it there along the highest of those modes, up to three (only the highest of a degenerate set), allowing for a small change in their shape. All keep that one lattice. Each method's own would change its values. There is no dispersion term, spin–orbit coupling, temperature or zero-point expansion of the lattice.", "lab_check": "For modes of heavier atoms, r²SCAN passed a check against 45 measured lines in semiconductors, with none in an oxide. It found no mode for one. Its harmonic values of the rest were 2.0% off on average and 9% at worst, and its changes between defects in one host were 8% off, with the right sign in 269 of the 270 that were over 3%. HSE06 was about 2% off, and PBEsol and RPBE 3 to 4% too low. Over both H and heavier atoms, 45 isotope shifts were 4.6% off. Most of the measured lines were read in abstracts, reviews and tables, and no mode in a gap of the host's bands was among them.", "known_error": "In 95 defects in oxides, nitrides and other crystals with wide gaps, a cell of about twice this size changed local modes by 0.5% on average and 2.6% at most, but for one that relaxed otherwise. A 2×2×2 k-mesh changed those of about 120 defects by 0.2% on average and 3% at most. Harder PAW files at 950 eV changed 115 defects' modes by 0.5% on average and 7% at most. Moving every atom changed three defects' by at most 0.2%. A mode near a band's edge can count as local in one cell and not in another, and one can be missed if it's weakly localised, above all in a gap, or if it lies mostly on a displaced neighbour. Under 1,000 cm⁻¹ HSE06's values, which come from its forces, are now and then rough. ", "definitions": "A local mode here lies outside the perfect crystal's phonon bands (over 1% above their top, or in a gap and 2.5% clear of them), and has at least 30% of its kinetic energy on the light atoms and their neighbours. The defect's other atoms may have modes of their own, which are given apart, and only where they were calculated and lie over 2% above the bands. The point group is that of the atoms within about 3 Å of the defect, to 0.05 Å. Modes that it makes degenerate are given as one, at their mean, since the cell's shape and its k-points can split them, and can lower the point group too. Wavenumbers are harmonic unless they're called anharmonic, and are for each element's commonest isotope. Whether a mode shows in infrared absorption or Raman scattering isn't calculated. A light atom's force constants and own wavenumbers are with every other atom held, along its three principal axes, and aren't lines of a spectrum. Its quartiles are those of the wavenumbers among which its kinetic energy along that axis is shared once all atoms move. Inside the host's bands these are rough, since they rest mostly on the perfect crystal's force constants, and are no sharp lines. A small v is a vacancy.", "structure_in_r²SCAN": {"shape": "One N lies 0.52 Å from a 3-fold site of S, with 1 Re at 2.01 Å and 2 Mo at 2.03 Å. One Re lies on a 6-fold site of Mo, with 1 N at 2.01 Å, 5 S at 2.39 to 2.40 Å and 2 Mo at 2.98 to 2.99 Å. Those two atoms are 2.01 Å apart.", "point_group": "Cs", "atoms_Å": {"N#1": "0.000 0.000 0.000", "Re#2": "-1.484 0.854 1.062", "Mo#3": "0.004 -1.733 1.054", "Mo#4": "1.505 0.863 1.054"}, "largest_force_left_eV/Å": 0.006}, "electrons_in_r²SCAN": {"net_spin_μB": 0, "least_gap_within_one_spin_at_the_k_point_eV": 1.25, "energies_of_other_net_spins_above_it_unrelaxed_eV": {"2 μB": 1.16}}, "top_of_the_host's_phonon_bands_in_r²SCAN": "476 cm⁻¹, from the force constants of a perfect cell of 120 sites. Those lack the long-range field of the longest longitudinal optical waves, which may lie higher, or in a gap. Without that field a gap among the optical bands can also close, and a mode in it then isn't listed.", "local_modes": [{"r²SCAN_wavenumber_cm⁻¹": 588, "degeneracy": 1, "lies": "24% above the host's phonon bands", "shares_of_its_kinetic_energy": {"N#1": 0.89}, "moves_for_a_longest_of_1": {"N#1": "0.26 -0.15 -0.95", "Mo#3": "-0.01 -0.03 0.04"}, "changes_of_bonds_with_those_moves": {"N#1–Re#2": 0.79, "N#1–Mo#3": 0.41, "N#1–Mo#4": 0.41}, "direction_of_N#1's_move": "18° from the c axis", "isotopes_in_r²SCAN": [{"change": "¹⁵N in place of ¹⁴N at N#1", "wavenumber_cm⁻¹": 570, "shift_cm⁻¹": -17.5}], "by_method_cm⁻¹": {"r²SCAN": 588, "HSE06": 598, "PBEsol": 579, "RPBE": 569}, "methods'_range_as_%_of_their_mean": 5.0}, {"r²SCAN_wavenumber_cm⁻¹": 561, "degeneracy": 1, "lies": "18% above the host's phonon bands", "shares_of_its_kinetic_energy": {"N#1": 0.92, "Mo#4": 0.03, "Mo#3": 0.02}, "moves_for_a_longest_of_1": {"N#1": "-0.89 0.36 -0.27", "Mo#3": "0.05 -0.03 0.02", "Mo#4": "0.06 -0.01 0.02"}, "changes_of_bonds_with_those_moves": {"N#1–Re#2": -0.68, "N#1–Mo#3": 0.48, "N#1–Mo#4": 0.7}, "direction_of_N#1's_move": "74° from the c axis", "isotopes_in_r²SCAN": [{"change": "¹⁵N in place of ¹⁴N at N#1", "wavenumber_cm⁻¹": 544, "shift_cm⁻¹": -17.4}], "by_method_cm⁻¹": {"r²SCAN": 561, "HSE06": 568, "PBEsol": 556, "RPBE": 545}, "methods'_range_as_%_of_their_mean": 4.1}, {"r²SCAN_wavenumber_cm⁻¹": 546, "degeneracy": 1, "lies": "15% above the host's phonon bands", "shares_of_its_kinetic_energy": {"N#1": 0.93, "Mo#3": 0.02}, "moves_for_a_longest_of_1": {"N#1": "0.38 0.92 -0.03", "Mo#3": "-0.02 -0.05 0.02", "Mo#4": "-0.02 -0.05 -0.02"}, "changes_of_bonds_with_those_moves": {"N#1–Mo#3": 0.86, "N#1–Mo#4": -0.7}, "direction_of_N#1's_move": "88° from the c axis", "isotopes_in_r²SCAN": [{"change": "¹⁵N in place of ¹⁴N at N#1", "wavenumber_cm⁻¹": 529, "shift_cm⁻¹": -17.1}], "by_method_cm⁻¹": {"r²SCAN": 546, "HSE06": 550, "PBEsol": 541, "RPBE": 530}, "methods'_range_as_%_of_their_mean": 3.7}, {"r²SCAN_wavenumber_cm⁻¹": 248, "degeneracy": 1, "lies": "in the gap between the host's phonon bands, from 241 to 287 cm⁻¹", "motion": "It's mostly a motion of other atoms, with under a tenth of its kinetic energy on N#1.", "shares_of_its_kinetic_energy": {"Mo#3": 0.24, "Mo#4": 0.24, "Re#2": 0.06}, "moves_for_a_longest_of_1": {"N#1": "0.02 -0.04 0.41", "Re#2": "-0.33 0.17 0.03", "Mo#3": "-0.29 -0.96 0.04", "Mo#4": "0.69 0.71 0.03"}, "changes_of_bonds_with_those_moves": {"N#1–Re#2": 0.15, "N#1–Mo#3": 0.59, "N#1–Mo#4": 0.62}}], "light_atoms_in_r²SCAN": [{"atom": "N#1", "neighbours_Å": {"Re#2": 2.014, "Mo#3": 2.029, "Mo#4": 2.03}, "principal_axes": [{"axis": "-0.46 0.24 0.86", "force_constant_eV/Å²": 16.4, "own_wavenumber_cm⁻¹": 565, "quartiles_cm⁻¹": [590, 590, 590]}, {"axis": "0.80 -0.30 0.51", "force_constant_eV/Å²": 15.2, "own_wavenumber_cm⁻¹": 543, "quartiles_cm⁻¹": [560, 560, 560]}, {"axis": "-0.38 -0.92 0.06", "force_constant_eV/Å²": 14.5, "own_wavenumber_cm⁻¹": 530, "quartiles_cm⁻¹": [550, 550, 550]}]}], "bonds_by_method_Å": {"N#1–Re#2": {"r²SCAN": 2.014, "HSE06": 2.01, "PBEsol": 2.005, "RPBE": 2.022}}, "host_crystal": {"primitive_cell_Å": ["3.1690 0.0000 0.0000", "-1.5845 2.7444 0.0000", "0.0000 0.0000 12.3240"], "supercell_matrices": {"72 sites": [[2, 4, 0], [2, -2, 0], [-1, 0, -1]]}}, "run_times": ["r²SCAN relaxation, force constants and local modes, in VASP, in the small cell (72 atoms): 3,098 s on 16 vCPUs (Intel Xeon).", "HSE06 relaxation and displacements, in VASP, in the small cell (72 atoms): 6,819 s on 32 vCPUs (AMD EPYC).", "PBEsol relaxation and displacements, in VASP, in the small cell (72 atoms): 1,549 s on 16 vCPUs (AMD EPYC).", "RPBE relaxation and displacements, in VASP, in the small cell (72 atoms): 1,015 s on 16 vCPUs (AMD EPYC).", "r²SCAN single point at another spin, in VASP, in the small cell (72 atoms): 513 s on 16 vCPUs (Intel Xeon)."]}